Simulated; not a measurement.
{"formula": "CrC3N3H6S6", "space_group": "R-3", "property": "magnetic ground state among collinear orders", "method": {"name": "r²SCAN+rVV10", "program": "dft", "known_error": "On insulators without a U in our tests, it told rightly whether a magnet has a net moment or is an antiferromagnet in 124 of 135, missed measured ordered moments by 0.4 μB on average, and gave an order to 9 of 22 that really have none. Its competing phases and elements may have used any of our builds. Put on one zero, their energies agreed within 0.13 meV per atom in nine of ten, but about one magnetic run in fifty ended in another state."}, "notes": ["The moments are spins alone, and a site's is that within a sphere whose radius is about 0.4 of its atom's shortest bond.", "Without a U, the gap in r²SCAN+rVV10 of a compound with moments on an open d shell can be several times too narrow."], "caution": "Some of these results are doubtful; see the notes after them.", "values": {"magnetic_order": "ferromagnetic", "kind_of_order_is_decided_in_this_method": false, "net_moment_μB_per_formula_unit": 3.0, "magnetisation_T": 0.12, "site_moments_μB": {"Cr": 2.71}, "list_of_orders": [{"order": "parallel spins", "energy_meV_per_magnetic_atom": 0}, {"order": "spins opposed in all of the Cr–Cr pairs at 5.43 Å, all at 5.66 Å and all at 7.85 Å", "energy_meV_per_magnetic_atom": 0.1}, {"order": "spins opposed in none of the Cr–Cr pairs at 5.43 Å, none at 5.66 Å and 2/3 at 7.85 Å", "energy_meV_per_magnetic_atom": 0.1}, {"order": "spins opposed in none of the Cr–Cr pairs at 5.43 Å, all at 5.66 Å and 1/3 at 7.85 Å", "energy_meV_per_magnetic_atom": 0.1}]}, "structure": {"cell": {"a": 13.259, "c": 11.097}, "sites": [["Cr", "6c", 0, 0, 0.2448], ["C", "18f", 0.0266, 0.2253, 0.2519], ["N", "18f", 0.0015, 0.3773, 0.9252], ["H", "18f", 0.0056, 0.3551, 0.3245], ["H", "18f", 0.0322, 0.7586, 0.4706], ["S", "18f", 0.0482, 0.877, 0.6393], ["S", "18f", 0.08, 0.1809, 0.1357]], "relaxed_in": "r²SCAN+rVV10", "starting_structure": "a calculated one from the Materials Project"}, "ground_state": {"method": "r²SCAN+rVV10", "program": "dft", "energy_above_hull_meV_per_atom": 84}, "notes_on_the_results": {"notes": ["By their coarse meshes of k-points, the list's energies can be several meV off.", "The lowest orders that were compared lie within 1 meV per magnetic atom of each other, so in this method the crystal would order only below about 10 K, if at all, unless other pairs of spins couple more strongly.", "The magnetic order is undecided, since the lowest states are too close to rank with confidence. One of them has opposed spins and no net moment, and the values are for another.", "This is the lowest state found from 14 collinear starts. The list's distances and energies, per Cr, are from rougher runs with fewer k-points, on the structure relaxed from parallel spins. With the full k-points, and relaxed only where that promised a gain, the best other state lies 0.1 meV per Cr higher. The gap depends on the order: in r²SCAN+rVV10 and on the same k-points, another state, with opposed spins and no net moment, has a gap that is 0.15 eV wider. In the rougher runs, an opposed order at +0.3 meV per Cr has a gap in r²SCAN+rVV10 that is 0.31 eV wider than parallel spins'. The list leaves out further states, from +0.1 up."]}}